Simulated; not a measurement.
{"step": "CH3CO* + O* → CH2CO* + OH*", "face": "Co(0001)", "about": "Part of a network of reactions for the thermal atomic layer deposition of Co on itself. The slab was cut from the crystal at rev-vdW-DF2's lattice (a = 2.478, c = 4.003 Å), and is 6.0 Å thick, with its lowest 50% of atoms held. It's a magnet in rev-vdW-DF2, with up to 1.7 μB on an atom, and the learned potentials that proposed its structures take no spin. In rev-vdW-DF2's tests of this slab with Cl, CO and an adatom, a finer k-mesh than the energies' moved an energy of adsorption by up to 0.02 eV (1.2%), a wider cell (where the site was the same) by 0.01 eV (0.7%), and more held layers by 0.02 eV (0.9%), where the percentages are of those energies' mean size. r²SCAN+rVV10 makes the clean slab a stronger magnet than rev-vdW-DF2 does (1.80 μB an atom against 1.67), and can stand apart on it: counted from CH₄ and H₂, it puts a C atom 0.67 eV higher, against at most 0.13 on the pure metals without spin.", "method": "Plane-wave PAW DFT in our DFT code. rev-vdW-DF2 made the structures and vibrations, from starts that learned potentials proposed, and r²SCAN+rVV10, optB88-vdW and RPBE are single points on those structures. optB88-vdW is close kin to rev-vdW-DF2, so their agreement shows little, and RPBE has no dispersion, so it binds large fragments too weakly. A star marks what is adsorbed. Each fragment is alone in its cell on a clean face, where a film that grows is crowded and rough. Energies are electronic, with no zero-point energy unless they say so. The slab is Co64, with its lowest 32 atoms held, in a cell of 0.85 nm² by 22.5 Å, with a dipole correction. Its k-mesh is 2×2 shifted for structures and 3×3 shifted for energies, which are extrapolated from a Gaussian smearing of 0.2 eV. Each energy had a search for lower electronic states. rev-vdW-DF2's also tested for a magnet, and the other methods have spin only where it found one. Wavenumbers are with the slab held still, so by the reduced mass the stretch of a bond to one of its atoms is too low, by up to about half where that atom is much the lighter. Reactants and products are each at their lowest found, and apart, from runs that aren't among those timed here. Atoms count as bonded within 1.22 times the sum of their covalent radii plus 0.1 Å, and hollows of different stacking aren't told apart.", "search": "The learned potential PET-MAD began 18 scans and 40 guesses with the bonds half made, and refined the lowest, which it also tried at 24 other places. Another learned potential climbed from 32 copies of the lowest tops. DFT tried 4 of the lowest paths, and a lower one may exist. Moves between sites and conformers are taken to be faster than the step. One calculator jumped between all these structures, which is the likely cause of any warning on its trajectory's energy.", "known_errors": ["Against 15 barriers of small molecules on Ru, Rh, Ir and NiAl, derived from measurements (three are those of functionals that match molecular beams, one of them RPBE), the mean absolute error was 0.41 eV (46% of the mean size) in rev-vdW-DF2, 0.50 (55%) in r²SCAN+rVV10, 0.35 (39%) in optB88-vdW and 0.16 (18%) in RPBE. On average rev-vdW-DF2 put the 7 from the gas 0.56 eV (77%) too low, the 5 splittings on the surface 0.29 eV (31%) too low and the 3 recombinations 0.28 eV (22%) too high. In rev-vdW-DF2, 29 differences between them of over 0.2 eV (0.87 on average) were 58% off, and 86% had the right sign. So rev-vdW-DF2 missed our pass mark (0.2 eV and 25%, with differences under 50% off and 85% right in sign). RPBE met it. Trends between faces are barely tested. No measured case had a halogen, a precursor or a large ligand, or was on Mo or a silicide.", "A random 162 steps were searched again on PET-MAD alone, about three times as hard and from another seed. In rev-vdW-DF2 its top was over 0.1 eV lower (about 14% of a typical barrier) in 24, and that much higher in 11. Only 10 of the lower ones were converged saddles that lead to the products, and those were at most 0.5 eV lower.", "As a test of the program alone, VASP made r²SCAN+rVV10 single points on the same structures for 1099 steps of smaller fragments without spin. Its barriers differed from our DFT code's by a mean 0.004 eV (0.6% of their mean size), and by at most 0.03."], "outcome": "The top is a saddle that was converged on DFT's forces, with a negative curvature along its mode. DFT relaxations from its two sides gave the structures before and after it. Those could stop at 0.05 eV/Å, so either may be a shelf and no true minimum.", "top_above_the_reactants_eV": {"rev-vdW-DF2": 1.19, "r²SCAN+rVV10": 1.0, "optB88-vdW": 1.22, "RPBE": 1.28, "range": "0.28 eV, 24% of their mean size (0.22 eV without RPBE)"}, "reaction_energy_eV": {"rev-vdW-DF2": 0.44, "r²SCAN+rVV10": 0.32, "optB88-vdW": 0.52, "RPBE": 0.59, "range": "0.27 eV, 58% of their mean size (0.20 eV without RPBE)", "signs": "agree"}, "rates": {"about": "By transition-state theory, at kT/h over the highest in free energy of the top and the two sides, with no tunnelling, diffusion or count of equivalent paths. Where two fragments meet, a constant is per site, and is to be multiplied by both coverages. The adsorbate's atoms vibrate harmonically on a rigid slab, with imaginary modes and those under 50 cm⁻¹ raised to that, which understates the entropy of what is loosely bound.", "°C": [200, 300, 400], "forward": {"rev-vdW-DF2_zero_point_change_to_the_top_eV": -0.16, "rev-vdW-DF2_prefactor_over_the_top_at_300_°C_per_s": "2.7e+12", "log10_rate_constant_per_s": {"rev-vdW-DF2": [1.4, 3.4, 4.8], "r²SCAN+rVV10": [3.4, 5.0, 6.2], "optB88-vdW": [1.0, 3.1, 4.5], "RPBE": [0.4, 2.6, 4.1], "range": [3.0, 2.4, 2.1], "range_without_RPBE": [2.4, 1.9, 1.7]}}, "backward": {"rev-vdW-DF2_zero_point_change_to_the_top_eV": -0.1, "rev-vdW-DF2_prefactor_over_the_top_at_300_°C_per_s": "4.7e+12", "log10_rate_constant_per_s": {"rev-vdW-DF2": [5.8, 7.0, 7.9], "r²SCAN+rVV10": [6.5, 7.6, 8.4], "optB88-vdW": [6.2, 7.4, 8.2], "RPBE": [6.4, 7.5, 8.3], "range": [0.7, 0.6, 0.5], "range_without_RPBE": [0.7, 0.6, 0.5]}}}, "in_rev-vdW-DF2": {"apart": {"CH3CO*": "C to 2 Co; O to 2 Co", "O*": "O to 3 Co", "CH2CO*": "C to 2 Co; C to 3 Co; O to 1 Co", "OH*": "O to 3 Co"}, "along_the_path": {"before": {"eV_against_the_top_on_the_structures_mesh": -1.09, "parting_C1–H4_Å": 1.1, "forming_H4–O7_Å": 2.95, "bonded": "C to 2 Co; O to 2 Co; O to 3 Co"}, "top": {"eV_against_the_top_on_the_structures_mesh": 0.0, "parting_C1–H4_Å": 1.52, "forming_H4–O7_Å": 1.17, "bonded": "C to 2 Co; O to 2 Co; O to 3 Co"}, "after": {"eV_against_the_top_on_the_structures_mesh": -0.61, "parting_C1–H4_Å": 2.89, "forming_H4–O7_Å": 0.97, "bonded": "C to 2 Co (×2); O to 1 Co; O to 3 Co"}}, "at_the_top": {"bonds_to_the_slab_Å": {"C5–Co(s)": [1.91, 2.28], "O6–Co(s)": [2.03, 2.08], "O7–Co(s)": [1.91, 1.95, 2.03]}, "own_bonds_Å": {"C1–H2": 1.1, "C1–H3": 1.09, "C1–C5": 1.42, "C5–O6": 1.33, "H4–O7": 1.17}, "bader_charge_e": -1.4, "bader_charges_e": {"C1": -0.17, "H2": 0.05, "H3": 0.04, "H4": 0.45, "C5": 0.34, "O6": -1.05, "O7": -1.05}, "work_function_eV": {"clean": 5.21, "with_it": 4.98}, "d_band_centre_of_the_bonded_atoms_when_clean_eV": -1.39, "moment_of_the_cell_μB": {"clean": 106.89, "with_it": 106.3}, "largest_move_of_a_slab_atom_Å": 0.12, "wavenumbers_cm-1": "1272i 113 168 205 212 316 320 351 406 543 558 619 863 936 1083 1150 1221 1315 1413 2988 3095", "structure_Å": "C1 0.00 0.00 2.68; H2 0.01 0.58 3.61; H3 -0.11 -1.08 2.79; H4 -1.36 0.32 2.09; C5 0.85 0.46 1.65; O6 1.36 1.69 1.69; O7 -2.24 0.51 1.35; Co(s) 1.49 -0.35 0.03; Co(s) 0.27 1.93 0.01; Co(s) 2.71 1.84 0.12; Co(s) -3.49 -0.31 0.10; Co(s) -0.95 -0.33 0.03; Co(s) -2.23 1.92 0.06"}}, "run_times": ["a search for a fragment's poses with the learned potential PET-MAD (70 atoms): 430 s on 16 vCPUs (Intel Xeon).", "a search for a step's saddles with the learned potential PET-MAD (71 atoms): 1,877 s on 16 vCPUs (AMD EPYC).", "rev-vdW-DF2 search for a saddle and its ends in our DFT code, with the learned potential PET-MAD choosing the steps, 2 runs (71 atoms): 1,047 to 2,330 s each on 16 vCPUs (Intel Xeon).", "rev-vdW-DF2 relaxation of a slab in our DFT code (64 atoms): 82 s on 16 vCPUs (Intel Xeon).", "rev-vdW-DF2 single point on a slab in our DFT code, with a search for lower electronic states, 3 runs (64 to 71 atoms): 138 to 330 s each on 16 vCPUs (Intel Xeon).", "r²SCAN+rVV10 single point on a slab in our DFT code, with a search for lower electronic states, 2 runs (64 to 71 atoms): 241 to 313 s each on 16 vCPUs (AMD EPYC).", "optB88-vdW single point on a slab in our DFT code, with a search for lower electronic states, 2 runs (64 to 71 atoms): 175 to 277 s each on 16 vCPUs (AMD EPYC, Intel Xeon).", "RPBE single point on a slab in our DFT code, with a search for lower electronic states, 2 runs (64 to 71 atoms): 124 to 398 s each on 16 vCPUs (AMD EPYC, Intel Xeon).", "searches for saddles and their ends with a learned potential, and not DFT (71 atoms): 10 s on one shared H100.", "rev-vdW-DF2 force constants of an adsorbate by finite differences in our DFT code, 2 runs (71 atoms): 417 to 882 s each on 16 vCPUs (AMD EPYC, Intel Xeon)."]}